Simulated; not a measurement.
{"material": "amorphous SiO₂/largely crystalline HfO₂ with an oxide layer of 75% Ga and 25% Tl", "family": "dipole layers between amorphous silica and largely crystalline hafnia", "design": {"dopant": "Tl", "codopant": "Ga", "share": 75}, "added_cations_1e14_per_cm2": {"Ga": 5.44, "Tl": 1.81}, "method": "Learned potentials made this structure. NEP89 quenched the two films, and PET-MAD relaxed them, and then, with every mass set to 25 u, melted the middle of the stack at 5000 K, held it at 3200 K for 4.5 ps, cooled it to 1400 K in 9 ps and then to 100 K, and relaxed it. r²SCAN at 500 eV (PAW, Γ point, dipole correction) then relaxed it for up to 12 steps, towards 0.12 eV/Å. Atoms tagged 0 stayed where the potentials put them, and those tagged 2 moved as one body. The undoped stacks' and crystalline oxides' values were calculated beforehand in the DFT code, with the same PAW files. A threshold shift is the vacuum step of a blank, which is the same stack with a layer of HfO₂, less this stack's.", "check_against_measurements": "This method missed its check: for six elements, differences between mean shifts were 0.32 V off, where 0.25 was allowed and predicting no change gives 0.44. That supports a large change's direction, and not its size. The other quantities are unchecked. No measured shift was compared for Ga. No measured shift was compared for Tl.", "limits": "There is no silicon channel, gate metal or fixed charge, and the layer was put at the interface by hand. The potentials have no explicit long-range electrostatics. PET-MAD's energies favour large dipoles more than r²SCAN's do, so it probably exaggerates differences between layers. The slab's free faces can set its gap. The melt's height is fixed by an assumed volume for each oxide, which the added thickness mostly repeats.", "note": "This is one small glass. Its step scatters from glass to glass by 0.6 to 1.2 V, depending on the layer, so only the mean of many is a prediction. A state's shares are as the DFT code divides it among the atoms, and another division would give other shares.", "zero_of_the_shifts": "The blank only adds HfO₂ to HfO₂, which should shift nothing, yet its vacuum step lies 0.26 ± 0.05 V from that of the stack with no layer, for an unknown cause. So the zero of these shifts is unsure by about that much, and those from the blank were mostly more negative than the measured ones.", "threshold_shift_of_all_cells_V": {"mean": -0.435, "standard_error": 0.077, "cells": 125, "mean_from_the_stack_with_no_layer": -0.174}, "r2SCAN": {"vacuum_step_hafnia_less_silica_eV": -2.03, "slab_gap_eV": 3.865, "highest_filled_state_shares": {"O": 0.69, "Si": 0.01, "Hf": 0.01, "Ga": 0.03, "Tl": 0.26}, "lowest_empty_state_shares": {"O": 0.4, "Si": 0.0, "Hf": 0.6, "Ga": 0.0, "Tl": 0.0}, "threshold_shift_V": 0.471, "largest_force_left_eV_per_angstrom": 0.266, "dopants": {"Ga": {"effective_coordination_number": 4.08, "oxygen_bond_angstrom": 1.882, "share_of_its_oxygens_on_Si": 0.37, "share_of_its_oxygens_on_Hf": 0.53}, "Tl": {"effective_coordination_number": 4.58, "oxygen_bond_angstrom": 2.771, "share_of_its_oxygens_on_Si": 0.3, "share_of_its_oxygens_on_Hf": 0.8}}, "Si_O_Si_bridges": 43, "oxygens_on_one_Si": 10, "O_O_bonds": 0}, "structure_from_the_learned_potentials": {"cell_angstrom": [10.5, 10.5, 29.0], "elements": "O O Si O O O O Si Si O O Si O O O Si O O Si Si Si O O Si O O O Si O O Si Si O O O O O Si Si O O O Si Si O O Si O O Si O O O O O O O O O Si O Si Si O O O O Si Si O O Si O Hf O Hf O Hf Hf O O Hf Hf O O O O Hf O O O O O O O Hf O Hf O Hf O Hf O O Hf O O Hf O O O Hf O Hf O O O O O Hf O O O Hf O O O O Hf Hf O Hf Hf Hf O O O Hf O O O O O Hf O Ga O O Ga O Tl O O Ga Ga Ga O O O Tl O Ga", "tags": "011101000101001110010010000011001100010010101110111010100001101011110111112211121121222211222112111112122111222222221111121112121221121222211222111111111111111111", "positions_angstrom": [[2.293, 9.936, 7.34], [7.868, 0.554, 10.201], [4.947, 7.254, 11.555], [2.406, 5.464, 10.832], [10.026, 10.475, 7.545], [0.907, 6.593, 12.494], [7.614, 9.796, 6.236], [3.198, 8.731, 6.746], [0.568, 2.601, 8.813], [4.418, 1.798, 12.847], [9.346, 1.275, 5.448], [4.209, 0.397, 12.021], [1.461, 1.271, 8.821], [9.196, 4.045, 5.58], [4.82, 4.308, 13.531], [6.352, 6.479, 9.893], [5.945, 7.339, 12.856], [6.15, 9.936, 8.392], [1.002, 10.329, 8.24], [4.794, 4.902, 15.064], [3.392, 6.002, 7.622], [3.493, 7.612, 7.898], [5.128, 6.451, 15.193], [0.441, 7.893, 5.945], [5.853, 1.203, 6.43], [0.282, 7.858, 7.587], [1.754, 5.787, 7.688], [6.083, 5.442, 6.887], [7.731, 6.232, 10.698], [5.282, 0.325, 10.802], [0.398, 6.431, 8.397], [9.341, 2.633, 6.369], [5.158, 5.778, 10.844], [3.893, 3.39, 10.958], [2.081, 8.043, 5.674], [0.166, 2.857, 7.271], [4.703, 9.292, 6.264], [3.022, 4.278, 9.926], [6.062, 10.117, 6.776], [10.09, 9.16, 5.364], [2.4, 3.533, 13.144], [6.029, 2.026, 8.891], [2.098, 6.294, 15.491], [9.2, 10.286, 6.14], [1.057, 9.489, 9.682], [1.615, 3.658, 9.391], [1.238, 10.169, 11.166], [9.614, 5.577, 7.802], [10.365, 0.529, 11.401], [3.881, 3.319, 12.596], [9.728, 2.403, 9.686], [6.267, 6.156, 8.33], [3.436, 7.644, 11.916], [4.55, 5.86, 6.421], [2.694, 0.393, 11.379], [10.116, 6.56, 5.434], [7.469, 5.895, 6.114], [5.995, 3.833, 6.891], [8.076, 2.392, 7.349], [6.336, 0.56, 9.603], [4.503, 9.78, 13.164], [9.087, 5.544, 6.225], [9.099, 1.446, 10.839], [3.85, 4.76, 8.592], [1.291, 9.086, 12.408], [2.523, 7.338, 14.277], [5.735, 7.987, 10.304], [2.038, 7.705, 12.74], [6.465, 2.39, 7.373], [8.496, 2.289, 12.07], [0.257, 6.484, 9.968], [0.83, 5.596, 11.215], [6.287, 4.788, 19.924], [8.15, 0.596, 19.469], [4.594, 0.631, 21.626], [8.086, 1.893, 23.205], [1.173, 9.521, 18.033], [1.09, 6.016, 19.451], [2.833, 3.597, 18.2], [6.332, 3.044, 23.634], [4.759, 2.49, 18.456], [6.208, 3.854, 18.014], [9.832, 4.479, 22.103], [10.064, 1.748, 19.115], [4.593, 5.881, 21.621], [9.839, 0.602, 23.579], [1.083, 0.636, 21.622], [4.588, 7.14, 23.202], [0.74, 5.481, 15.005], [4.652, 10.198, 17.909], [9.842, 8.294, 23.632], [8.089, 8.609, 21.819], [4.591, 8.608, 21.814], [6.3, 10.465, 19.981], [8.544, 5.129, 13.626], [4.587, 1.893, 23.205], [7.587, 2.402, 18.702], [4.785, 6.381, 19.505], [1.756, 2.552, 16.216], [4.887, 8.372, 14.625], [7.934, 9.594, 17.999], [1.084, 1.894, 23.204], [3.519, 9.065, 15.894], [1.083, 3.36, 21.813], [1.085, 7.144, 23.199], [2.913, 9.942, 19.964], [0.953, 4.494, 18.078], [9.493, 3.514, 18.303], [6.343, 0.603, 23.577], [4.586, 3.355, 21.81], [2.835, 5.851, 23.564], [9.839, 9.731, 22.106], [8.082, 5.886, 21.622], [2.834, 4.474, 22.1], [8.083, 3.359, 21.815], [1.078, 5.884, 21.619], [8.01, 4.991, 17.971], [2.68, 4.573, 19.972], [10.038, 0.006, 16.125], [9.807, 8.897, 17.329], [9.916, 7.218, 18.93], [2.836, 8.291, 23.63], [2.455, 1.839, 19.104], [4.443, 0.802, 19.511], [9.795, 4.806, 20.034], [6.337, 5.851, 23.578], [6.597, 7.362, 19.666], [6.336, 8.293, 23.636], [3.067, 8.616, 17.77], [6.342, 9.726, 22.108], [8.094, 0.636, 21.624], [1.061, 0.415, 19.52], [8.177, 6.24, 19.555], [6.335, 4.478, 22.105], [0.006, 2.685, 14.147], [9.834, 3.045, 23.632], [2.836, 0.602, 23.573], [8.088, 7.141, 23.206], [2.835, 3.043, 23.63], [4.42, 4.986, 18.096], [9.785, 9.905, 19.994], [1.088, 8.611, 21.808], [9.833, 5.852, 23.574], [2.839, 9.727, 22.105], [2.0, 7.017, 16.907], [6.159, 9.058, 17.524], [3.113, 4.943, 15.529], [9.339, 2.928, 16.517], [7.714, 6.542, 12.506], [2.793, 7.172, 19.408], [4.244, 1.154, 15.556], [8.848, 7.673, 13.36], [9.584, 7.517, 16.035], [9.599, 6.456, 14.533], [9.419, 3.597, 12.916], [10.48, 1.736, 15.797], [5.651, 3.937, 16.041], [4.911, 7.704, 17.922], [10.456, 4.356, 11.624], [8.402, 10.011, 13.887], [6.338, 9.116, 15.689], [1.521, 3.656, 14.699]]}, "structure_after_r2SCAN": {"cell_angstrom": [10.5, 10.5, 29.0], "elements": "O O Si O O O O Si Si O O Si O O O Si O O Si Si Si O O Si O O O Si O O Si Si O O O O O Si Si O O O Si Si O O Si O O Si O O O O O O O O O Si O Si Si O O O O Si Si O O Si O Hf O Hf O Hf Hf O O Hf Hf O O O O Hf O O O O O O O Hf O Hf O Hf O Hf O O Hf O O Hf O O O Hf O Hf O O O O O Hf O O O Hf O O O O Hf Hf O Hf Hf Hf O O O Hf O O O O O Hf O Ga O O Ga O Tl O O Ga Ga Ga O O O Tl O Ga", "tags": "011101000101001110010010000011001100010010101110111010100001101011110111112211121121222211222112111112122111222222221111121112121221121222211222111111111111111111", "positions_angstrom": [[2.293, 9.936, 7.34], [7.862, 0.573, 10.191], [4.844, 7.364, 11.467], [2.36, 5.468, 10.86], [10.026, 10.475, 7.545], [0.835, 6.764, 12.397], [7.614, 9.796, 6.236], [3.198, 8.731, 6.746], [0.568, 2.601, 8.813], [4.483, 1.861, 12.792], [9.346, 1.275, 5.448], [4.185, 0.471, 11.966], [1.461, 1.271, 8.821], [9.196, 4.045, 5.58], [4.654, 4.45, 13.416], [6.292, 6.5, 9.882], [5.764, 7.437, 12.825], [6.15, 9.936, 8.392], [1.002, 10.329, 8.24], [4.566, 5.039, 14.936], [3.392, 6.002, 7.622], [3.493, 7.612, 7.898], [4.938, 6.56, 15.142], [0.441, 7.893, 5.945], [5.853, 1.203, 6.43], [0.282, 7.858, 7.587], [1.754, 5.787, 7.688], [6.083, 5.442, 6.887], [7.641, 6.196, 10.706], [5.262, 0.327, 10.769], [0.398, 6.431, 8.397], [9.341, 2.633, 6.369], [5.037, 5.864, 10.798], [3.846, 3.4, 10.924], [2.081, 8.043, 5.674], [0.166, 2.857, 7.271], [4.703, 9.292, 6.264], [2.985, 4.31, 9.916], [6.062, 10.117, 6.776], [10.09, 9.16, 5.364], [2.338, 3.358, 13.145], [6.029, 2.026, 8.891], [1.886, 6.454, 15.299], [9.2, 10.286, 6.14], [1.03, 9.533, 9.704], [1.588, 3.681, 9.387], [1.203, 10.301, 11.148], [9.614, 5.577, 7.802], [10.331, 0.656, 11.39], [3.818, 3.328, 12.55], [9.706, 2.465, 9.66], [6.267, 6.156, 8.33], [3.319, 7.818, 11.699], [4.55, 5.86, 6.421], [2.668, 0.518, 11.34], [10.116, 6.56, 5.434], [7.469, 5.895, 6.114], [5.995, 3.833, 6.891], [8.076, 2.392, 7.349], [6.334, 0.564, 9.589], [4.431, 9.851, 13.108], [9.087, 5.544, 6.225], [9.052, 1.53, 10.808], [3.85, 4.76, 8.592], [1.24, 9.264, 12.422], [2.499, 7.444, 14.12], [5.74, 8.036, 10.258], [1.977, 7.86, 12.608], [6.465, 2.39, 7.373], [8.382, 2.395, 11.991], [0.224, 6.526, 9.951], [0.784, 5.672, 11.21], [5.805, 5.253, 19.751], [7.718, 0.952, 19.3], [4.113, 1.096, 21.469], [7.605, 2.357, 23.048], [0.724, 9.844, 17.855], [0.599, 6.375, 19.3], [2.345, 3.83, 17.99], [5.851, 3.508, 23.477], [4.334, 2.728, 18.276], [5.77, 4.136, 17.9], [9.351, 4.943, 21.946], [9.631, 2.073, 18.866], [4.112, 6.345, 21.464], [9.358, 1.067, 23.422], [0.601, 1.101, 21.465], [4.107, 7.605, 23.046], [0.528, 5.665, 14.813], [4.252, 10.304, 17.89], [9.36, 8.758, 23.475], [7.608, 9.073, 21.662], [4.109, 9.072, 21.657], [5.862, 10.823, 19.859], [8.343, 5.263, 13.58], [4.105, 2.357, 23.048], [7.17, 2.771, 18.573], [4.081, 6.587, 19.265], [1.428, 2.852, 16.233], [4.671, 8.483, 14.612], [7.571, 9.988, 17.883], [0.602, 2.358, 23.047], [3.177, 9.363, 15.662], [0.602, 3.825, 21.656], [0.604, 7.608, 23.042], [2.417, 10.328, 19.856], [0.506, 4.809, 17.975], [9.056, 3.861, 18.113], [5.861, 1.067, 23.42], [4.104, 3.819, 21.654], [2.354, 6.316, 23.408], [9.357, 10.195, 21.949], [7.6, 6.351, 21.465], [2.353, 4.938, 21.943], [7.602, 3.824, 21.658], [0.596, 6.348, 21.462], [7.554, 5.313, 17.806], [2.324, 5.061, 19.797], [9.618, 0.3, 15.926], [9.366, 9.223, 17.151], [9.43, 7.568, 18.773], [2.355, 8.755, 23.474], [2.017, 2.198, 19.051], [3.99, 1.08, 19.356], [9.3, 5.184, 19.872], [5.855, 6.316, 23.421], [6.177, 7.857, 19.132], [5.855, 8.757, 23.479], [2.612, 8.921, 17.488], [5.86, 10.191, 21.951], [7.613, 1.1, 21.467], [0.607, 0.744, 19.358], [7.684, 6.589, 19.352], [5.853, 4.942, 21.948], [-0.182, 2.861, 14.062], [9.352, 3.509, 23.475], [2.355, 1.066, 23.416], [7.606, 7.605, 23.05], [2.354, 3.507, 23.473], [3.932, 5.183, 17.863], [9.346, 10.295, 19.878], [0.607, 9.075, 21.652], [9.351, 6.317, 23.418], [2.358, 10.191, 21.948], [1.675, 7.24, 16.659], [5.788, 9.067, 17.677], [2.87, 5.086, 15.338], [8.957, 3.266, 16.327], [7.532, 6.647, 12.469], [2.221, 7.579, 19.239], [4.222, 1.278, 15.463], [8.681, 7.817, 13.245], [9.26, 7.75, 15.937], [9.366, 6.637, 14.485], [9.217, 3.76, 12.842], [10.106, 2.022, 15.708], [5.374, 4.056, 15.928], [4.269, 7.796, 17.688], [10.415, 4.452, 11.67], [8.082, 10.15, 13.678], [6.009, 9.167, 15.822], [1.348, 3.795, 14.571]]}, "run_times": ["melt and quench of 2 cells with the learned potential PET-MAD, 64 runs (162 atoms): 3,101 to 7,456 s each on 4 vCPUs (AMD EPYC, Intel Xeon).", "r²SCAN relaxation, 126 runs (162 atoms): 112 to 1,014 s each on 16 vCPUs (AMD EPYC, Intel Xeon).", "HSE06 single point, 4 runs (162 atoms): 435 to 557 s each on 16 vCPUs (AMD EPYC)."]}